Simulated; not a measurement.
{"formula": "CdC2O4", "space_group": "P2_1/c", "property": "large polarons", "method": {"name": "r²SCAN, by Fröhlich's model and Feynman's solution of it, from the band masses, the Born charges and the vibrations at Γ", "program": "dft", "known_error": "In our tests on six simple semiconductors and halides, the electrons' coupling lay within 20% of the value that follows from measurements in five (listed by Devreese, arXiv:cond-mat/0004497) and was half of it in CuCl (whose measured phonon we took from memory), and holes, edges of d or f bands and compounds of Pb, Bi or Po weren't tested."}, "notes": ["Masses are in electron masses, at the polar phonons' energy from each band edge, and α is the Fröhlich coupling. The model leaves out short-range forces, which can trap a carrier whatever its α.", "Here k is in the reciprocal vectors of the cell that is given.", "The remaining notes are on the crystal's structure and ground state.", "The gap in r²SCAN is typically 20 to 30% too narrow, by our tests."], "values": {"electron_frohlich_coupling": 8.48, "electron_polaron_binding_meV": null, "electron_polaron_mass_m_e": null, "hole_frohlich_coupling": null, "hole_polaron_binding_meV": null, "hole_polaron_mass_m_e": null, "mean_longitudinal_polar_phonon_meV": 38}, "structure": {"cell": {"a": 5.829, "b": 5.295, "c": 6.356, "beta": 122.77}, "sites": [["Cd", "2a", 0, 0, 0], ["C", "4e", 0.4552, 0.1209, 0.5382], ["O", "4e", 0.2121, 0.1941, 0.3909], ["O", "4e", 0.3741, 0.7284, 0.7625]], "relaxed_in": "r²SCAN", "starting_structure": "a measured one from the Crystallography Open Database"}, "ground_state": {"method": "r²SCAN", "program": "dft", "energy_above_hull_meV_per_atom": 86, "magnetic_order": "none"}, "notes_on_the_results": {"notes": ["ε∞ is 2.97 and ε₀ is 6.78, and 1/ε∞ − 1/ε₀, as a mean over directions, is 0.190. The longitudinal polar modes that screen most lie between 14 and 201 meV. One mean stands for them only roughly.", "Electrons, at the zone-boundary point k = (0.5, 0, 0): the conductivity mass is 4.0, and α uses ⟨√m⟩² = 4.9. Summed over the polar modes, α is 8.48, and with a mean phonon of 39 meV the length √(ħ/2mω) is 4.5 Å. The polaron is bound by 411 meV, and its mass is 340. With the band's anisotropy, the coupling adds to the polaron's mass, to first order, as α = 11.95 would in a round band. By direction and band, the masses run from about 1.5 to 29 or more, so one mass stands for them only roughly. The polaron's binding and mass count as no value, since so strongly coupled a carrier may well trap itself and hop, which a large polaron's model doesn't describe. Another valley at the zone-boundary point k = (0.5, 0.5, −0.5), 0.09 eV further from the gap, is left out.", "Holes, at a point near k = (0.33, 0.33, −0.33): the conductivity mass is 1.9, and α uses ⟨√m⟩² = 2.7. Summed over the polar modes, α is 6.98, and with a mean phonon of 35 meV the length √(ħ/2mω) is 6.3 Å. The polaron is bound by 286 meV, and its mass is 75. With the band's anisotropy, the coupling adds to the polaron's mass, to first order, as α = 9.85 would in a round band. By direction and band, the masses run from about 0.86 to 28 or more, so one mass stands for them only roughly. The polaron's binding and mass are unsure, since so strongly coupled a carrier may well trap itself and hop, which a large polaron's model doesn't describe. None of these numbers for the holes counts as a value, since in some directions their band turns back short of the energy at which its mass is fitted, so that the fitted masses jump from one direction to the next, and since in r²SCAN another valley at the zone-boundary point k = (0.5, 0.5, −0.5), or a flat stretch of the band, lies within 0.05 eV of their edge, and the model leaves that out.", "Each band within 0.12 eV of an edge is calculated out to 0.4 Å⁻¹ from it, and interpolated smoothly between the calculated directions. The conductivity mass is from the carriers' mean squared speed in those bands, by Boltzmann's weights. Their kT is set to two fifths of the phonons' energy, so that a parabolic band's current would be carried at that energy.", "For the coupling and the range of masses, a band is taken as a parabola in each direction, which understates α and the polaron's mass where it flattens further out. Where it doesn't reach the phonons' energy, the parabola is fitted where it comes nearest to that, and is rough. In the coupling, a split-off band counts by its Boltzmann factor at 300 K, or is left out if it's over 0.04 eV away and flat in some direction. A polaron's mass is the conductivity mass times the factor that Feynman's whole solution gives for the ellipsoid that best fits its band."]}, "run_times": {"this_property": ["r²SCAN DFPT Γ-point phonons, permittivity and Born charges with their ground state (14 atoms, 64 k-points, further k-points of its own for the field's response): 26 s on 16 vCPUs (AMD EPYC).", "r²SCAN single point with band energies, 2 runs (14 atoms, 64 k-points): 9 s (bands at 105 k-points) and 11 s (bands at 393 k-points) on 16 vCPUs (AMD EPYC).", "r²SCAN single point with band energies, 6 runs (14 atoms, 64 k-points): from 8 s (bands at 5 k-points) to 12 s (bands at 20 k-points) on 4 vCPUs (AMD EPYC), summing to 58 s.", "Together these used 16 vCPU-minutes."]}}